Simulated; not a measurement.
{"formula": "ScPuO3", "space_group": "Pnma", "property": "refractive index and optical absorption", "method": {"name": "r²SCAN by independent particles, moved to HSE06's gap, without excitons, local fields, phonons or spin–orbit coupling", "program": "dft", "known_error": "We have no test on magnets, and in our tests on 54 other crystals with direct gaps over 1.2 eV, it missed the refractive index measured below the gap by 3% on average."}, "notes": ["Spin–orbit coupling, which is left out, splits a partly filled f shell, and may change the gap and this spectrum markedly.", "The onsets share the error of HSE06's gap. We have no test on such magnets, and in our tests on four magnetic dioxides of actinides HSE06 missed the measured gap by 0.3 eV on average.", "The remaining notes are on the crystal's structure and ground state.", "A partly filled 5f shell has several states in r²SCAN, and a calculation can end in one that is up to 0.1 eV per atom above the lowest, with another gap and another ranking of the magnetic orders.", "r²SCAN puts the filled 5f levels of plutonium too high and the empty ones too low, so the real gap may be much wider than r²SCAN's, as it was by 1.5 to 2 eV in our tests of three dioxides.", "r²SCAN can choose the wrong magnetic order, or give one to a crystal that really has none."], "caution": "Some of these results are doubtful; see the notes after them.", "values": {"refractive_index_at_long_wavelengths": 2.12, "electronic_permittivity": 4.49, "refractive_index_at_589_nm": 2.18, "refractive_index_at_589_nm_by_polarisation": {"along a": 2.16, "along b": 2.2, "along c": 2.19}, "birefringence_at_long_wavelengths": 0.033, "birefringence_at_589_nm": 0.046, "abbe_number": 19, "onset_of_direct_absorption_at_1_per_μm_eV": 3.13, "onset_above_band_gap_eV": 0.16, "onset_of_direct_absorption_at_10_per_μm_eV": 3.45, "direct_absorption_at_589_nm_per_μm": 0, "efficiency_of_an_ideal_solar_cell_0.5_μm_thick_by_direct_absorption_percent": 3.3}, "structure": {"cell": {"a": 5.786, "b": 7.945, "c": 5.606}, "sites": [["Sc", "4a", 0, 0, 0], ["Pu", "4c", 0.0495, 0.25, 0.4918], ["O", "4c", 0.4616, 0.25, 0.6048], ["O", "8d", 0.1903, 0.551, 0.6891]], "relaxed_in": "r²SCAN", "starting_structure": "a calculated one from the Open Quantum Materials Database"}, "ground_state": {"method": "r²SCAN", "program": "dft", "energy_above_hull_meV_per_atom": 10, "magnetic_order": "ferromagnetic", "kind_of_order_is_decided_in_this_method": false}, "notes_on_the_results": {"notes": ["Every transition is moved up by 2.43 eV, which makes the least direct gap 2.97 eV, as in HSE06. That is also its band gap, to within 0.02 eV.", "The transition across r²SCAN's least direct gap, at Γ, is forbidden or nearly so: its Kane energy 2|p|²/m is under 0.01 eV. No transition at that point up to 3.0 eV higher has a mean Kane energy of 1 eV.", "The polarisations' onsets lie close together: their spread, from where one reaches 1 per μm to where all do, is 0.04 eV.", "Up to 10 eV, the mean ε₂, smoothed by 0.1 eV, has peaks of 1.6 at 3.6 eV, 2.2 at 6.7 eV and 5.6 at 9.3 eV.", "Sunlight (AM1.5G) offers 2.1 mA/cm² above the band gap of 2.96 eV, of which a film 500 nm thick on a mirror, with no reflection at its front, absorbs 1.3. With only the radiative loss of a perfect absorber with that gap, a film's efficiency would be 3.3%. That is as uncertain as the absorption near the edge.", "The shift exceeds the gap that it corrects, so the strength of the absorption near the edge is uncertain. Where that absorption is strong, the index is uncertain too, even at long wavelengths. In a magnet one shift for all transitions is crude, and those within an ion's own shell, which colour many such crystals, are missing. With Pu, spin–orbit coupling could lower the edge by anything from almost nothing to about 1.2 eV, and no value from this spectrum is corrected for that. If p, d or f levels of Pu form a band edge, spin–orbit coupling mixes them, which can brighten a weak or forbidden transition, though not one that parity forbids. r²SCAN misplaces the f levels of Pu, so the transitions from or to them are unreliable.", "The remaining notes are on the crystal's structure and ground state.", "The ground state's moments on plutonium are the spins alone, without the orbital moments that spin–orbit coupling brings. The real moments on plutonium, and their order, may be quite different, or they may vanish.", "The magnetic order is undecided, since the lowest states are too close to rank with confidence.", "The gap depends on the order: in r²SCAN and on the same k-points, another state, with opposed spins and no net moment, has a gap that is 0.20 eV wider."]}, "run_times": {"this_property": ["HSE06 single point with band energies, 2 runs (20 atoms, 36 k-points, bands at 7 k-points, spin-polarised): 10 to 14 min each on 16 vCPUs (Intel Xeon).", "PBEsol+U single point, 2 runs (20 atoms, 12 k-points, spin-polarised): 12 to 18 s each on 4 vCPUs (Intel Xeon).", "PBEsol+U search for the lowest filling of the orbitals (20 atoms, 12 k-points, spin-polarised, light settings): 1.8 min on 4 vCPUs (Intel Xeon).", "r²SCAN single point with independent-particle optics, 2 runs (20 atoms, 160 k-points, spin-polarised): 97 s (1 k-point for the optics, 94 empty bands) and 15 min (125 empty bands, k·p interpolation between the k-points) on 16 vCPUs (Intel Xeon).", "Together these used 11 vCPU-hours."]}}